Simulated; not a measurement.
{"formula": "Pd2AuGa", "space_group": "P4/mmm", "property": "orbital make-up of the electronic states", "method": {"name": "r²SCAN, with Löwdin's projections of the states", "program": "our DFT code", "known_error": "In our tests on 61 crystals, our DFT code and VASP agreed within 0.05 eV on a centre and 1 point on a share nine times in ten, but another choice of orbitals often changes a share by 10 to 60% of itself, and typically moves a centre by 0.1 eV, or by 0.3 for an early metal's d and 0.7 for a metal's p."}, "notes": ["Our DFT code projects the states on free atoms' orbitals, made orthogonal by Löwdin's method, and our own script averages over energy, so counts and shares are approximate.", "A shell's centre is the mean energy of the middle 80% of its filled states, over all its element's atoms, and its marks are the means around their 10% and 90% points. Its count includes its share of the bonds, so a formally empty shell has one too.", "Energies are from the Fermi level, and states are counted down to −12 eV, or −17 for Ga 4s and Ga 4p. A shell may have gaps between its marks, so its centre is a mean and needn't be a level. Weight in a distant band can pull a mark far out, and the centre too.", "Densities of states are of both spins, and are converged to about 5%, except beside narrow peaks and in dips. Those at the Fermi level are averaged over about 0.1 eV, so beside a steep edge they take in its tail.", "The rest of the states lies in shells that aren't named, such as most elements' outer s, or in no orbital, as between the atoms. Most metals' empty p shells aren't projected on, so their neighbours' counts and shares take in part of that weight.", "These states are calculated without spin–orbit coupling, which would split Au 5d."], "structure": {"cell": {"a": 2.943, "c": 7.044}, "sites": [["Pd", "2g", 0, 0, 0.2823], ["Au", "1c", 0.5, 0.5, 0], ["Ga", "1d", 0.5, 0.5, 0.5]], "relaxed_in": "r²SCAN", "starting_structure": "a calculated one, made by putting other elements into a structure from the Materials Project or the Crystallography Open Database and relaxing it with the learned potential PET-OMat"}, "values": {"filled_shells": {"Pd 4d": {"electrons_per_atom": 9.3, "centre_eV": -3.24, "lower_mark_eV": -5.5, "upper_mark_eV": -1.6}, "Au 5d": {"electrons_per_atom": 9.8, "centre_eV": -4.07, "lower_mark_eV": -5.7, "upper_mark_eV": -1.9}, "Ga 4s": {"electrons_per_atom": 1.0, "centre_eV": -7.75, "lower_mark_eV": -10.1, "upper_mark_eV": -2.8}, "Ga 4p": {"electrons_per_atom": 2.1, "centre_eV": -4.43, "lower_mark_eV": -8.3, "upper_mark_eV": -0.7}}, "states_at_the_fermi_level_per_eV_per_atom": 0.3, "mean_states_per_eV_per_atom_in_ranges_from_the_fermi_level": {"−1.5 to 0 eV": 0.42, "−0.3 to 0 eV": 0.3, "0 to 0.3 eV": 0.3, "0 to 1.5 eV": 0.29}, "shares_at_the_fermi_level_percent": {"Pd 4d": 39, "Ga 4p": 28, "Au 5d": 7, "Ga 4s": 4, "the rest": 21}, "states_at_the_fermi_level_per_eV_per_atom_of_its_element": {"Pd 4d": 0.23, "Au 5d": 0.089, "Ga 4s": 0.047, "Ga 4p": 0.34}}, "ground_state": {"method": "r²SCAN", "program": "our DFT code", "energy_above_hull_meV_per_atom": 19, "magnetic_order": "none"}, "notes_on_the_results": {"notes": ["Within 1.5 eV of the Fermi level the density of states, per eV and atom and averaged over about 0.1 eV, is highest (1.11) at the lower end of that range. Within 1.5 eV of the Fermi level it is lowest (0.27) at the upper end of that range."]}, "run_times": {"this_property": ["Our DFT code, r²SCAN single point with density of states (4 atoms, 720 k-points, 4,840-point k-mesh for the density of states): 23 s on 4 vCPUs (AMD EPYC)."]}}